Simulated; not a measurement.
{"film": "amorphous In–Ga oxide (In:Ga = 1:2)", "defect": "an oxygen vacancy", "method": "Plane-wave PAW DFT in VASP 6.6.1, with the potentials In_d, Ga_d_GW, Zn, O and H, at 450 eV, in a periodic amorphous cell of about 72 metal atoms, made self-consistent at the one k-point (¼, ¼, ¼). Each run begins with a rough one in PBEsol, which in a charged cell gives a BRMIX warning, as it starts from neutral atoms. Every run is a single point at a structure that r²SCAN relaxed in our DFT code, in a cell that a learned potential had quenched. A defect's structure is a minimum from a search about one site. It needn't be the lowest there, nor its charge the stable one. The cell has one defect for about 100 O, and a uniform background cancels any charge. Its O are matched to the perfect film's by the least movement, which also names any vacant site, and a distance from the defect is from the nearest of that site and its H. r²SCAN and LAK are meta-GGAs, and HSE06 is a screened hybrid. A hyperfine coupling, as ESR or ENDOR sees it, is between the cell's one unpaired electron and a nucleus, with the atoms at rest, scalar relativity and no spin–orbit coupling. It has an isotropic (Fermi contact) part and a dipolar one, and its principal values include both. The core's polarisation is included for O, and left out for the metals. The nuclear g-factors are 5.586 for ¹H, −0.758 for ¹⁷O, 1.231 for ¹¹⁵In, 1.344 for ⁶⁹Ga and 0.350 for ⁶⁷Zn, from PySCF's table. An atom's spin is that within its own sphere, so the atoms' spins add up to less than one, and H's small sphere holds only about 37% of a neutral H atom's. The spread is the share of the atoms over which the spin lies, by the participation ratio of their spins' sizes. The pattern's standard deviation is that in field of all the ESR lines together, resolved splittings included, from the couplings of all the cell's In, Ga and H, taken as those isotopes, over all directions, at a g of 2 and in a much greater field. It isn't one line's width, and where one nucleus gives most of it, ESR may see separate lines. In, Ga and Zn count as bonded to O within 2.65, 2.35 and 2.5 Å, and to H within 2.45, 2.2 and 2.25, and H to O within 1.3.", "film's_making": "The film is modelled by 8 cubic, periodic and stoichiometric cells of 180 atoms, with no surface and no hydrogen of their own. A learned potential cooled each from a melt, at 10 K/ps from 1,900 to 700 K, at no pressure. r²SCAN relaxed the cells to zero pressure, though a cube keeps a shear stress of about 1 GPa, and aged them: it put a vacancy (neutral, and +2) or a proton at each O, or a hydride beside each metal atom, relaxed, undid that and relaxed again, and kept any form that was over 0.04 eV lower with no O–O or metal–metal bond. A wider search can still find lower ones. A sputtered or ALD film isn't made so, and its structure may differ.", "known_errors": "Such a form is almost never the stable one, and many sites have none. Of about 2,100, 99% lay over the mean of the two neighbouring charges in HSE06, and a neutral H atom by 1.7 to 3.2 eV. In eight small radicals in r²SCAN, each element's largest principal values were on average within 3% of those of PySCF with all electrons. In another, whose spin lies in a p orbital of O, r²SCAN's isotropic part there was 50% too large, and HSE06's 4%. At a Zn with spin in its d shell, the core's term that is left out can exceed the isotropic coupling. In six defects' cells in r²SCAN, four k-points moved the largest isotropic coupling by at most 3%, though in three the gap closed, so a larger cell, which wasn't tried, might not hold the electron so. LAK's and HSE06's values are at r²SCAN's structure, and would differ at their own. No second code has repeated a film.", "lab_check": "Against the largest principal values at ten nuclei, of interstitial Zn in ZnSe, H in CaF₂, muonium in MgO and the radicals ZnH, GaO and InO, HSE06's median miss was 5%, with eight within 30%, which passes our bars of 15% and three quarters. r²SCAN's was 5%, and LAK's 6%. But the only Ga and In among them, in GaO and InO, were 46 and 68% too small in HSE06, 30 and 44% in r²SCAN, and 10 and 12% in LAK. We found no measured coupling of a vacancy, or in a film.", "series": "Hyperfine couplings: oxygen vacancies in amorphous In–Ga oxide (In:Ga = 1:2)", "cell": {"name": "cell 3, site 121", "atoms_with_no_defect": "In24 Ga48 O108", "side_Å": 12.97, "film's_density_g/cm³": 5.82}, "charge": "+1", "metals_about_the_vacant_site_in_the_perfect_film": "InGa2", "atoms_within_4_Å_of_the_defect_or_described_below,_by_their_numbers_in_this_cell,_xyz_in_Å": "the vacant site: 0.00 0.00 0.00; Ga 48: -0.28 0.46 1.67; Ga 50: -1.10 0.77 -1.31; O 137: -1.29 -1.02 -1.17; In 18: 1.90 -0.45 -0.52; O 94: 1.23 -1.81 0.89; O 164: 0.67 0.84 -2.13; O 135: -1.70 1.85 0.09; O 123: -2.02 -0.24 1.85; O 112: 0.32 2.22 1.81; O 114: 2.71 1.22 0.45; Ga 51: -2.63 -1.46 0.33; O 170: 0.65 -0.21 3.15; Ga 34: 0.25 -3.24 0.13; O 166: -1.49 -2.98 0.90; O 144: 2.29 -1.36 -2.32; O 84: -2.24 1.54 -2.54; Ga 38: 1.16 -0.55 -3.50; Ga 28: -3.29 1.28 1.23; O 91: -3.82 -0.01 -0.12; Ga 44: 1.75 2.34 -2.52; Ga 47: -1.49 -2.31 -2.71; In 16: 2.12 3.16 0.84; O 174: -0.88 -3.61 -1.42; In 13: -2.73 3.23 -1.18; In 22: 0.01 -1.87 4.36", "electrons": "one more than O²⁻, OH⁻, H⁻ and H₂ need", "spin's_spread": {"r²SCAN": 0.05, "LAK": 0.045, "HSE06": 0.043}, "atom_with_the_most_spin_in_its_sphere": {"r²SCAN": "Ga 48", "LAK": "Ga 48", "HSE06": "Ga 48"}, "nuclei,_which_are_any_H_and_the_atoms_with_the_most_spin_or_contact_density": [{"nucleus": "⁶⁹Ga of atom 48", "neighbours": "O at 1.86, 1.88 and 1.89 Å; nearest metal Ga at 3.05 Å", "from_the_defect_Å": 1.75, "in_the_perfect_film": "O at 1.82, 1.86, 1.88 and 1.89 Å; nearest metal Ga at 3.06 Å", "moved_from_there_Å": 0.15, "spin_in_s,_p_and_d": {"r²SCAN": "0.097 0.082 0.009", "LAK": "0.101 0.085 0.009", "HSE06": "0.100 0.085 0.011"}, "isotropic_coupling_MHz": {"r²SCAN": 1899, "LAK": 1992, "HSE06": 1931}, "principal_values_MHz": {"r²SCAN": [1844, 1846, 2006], "LAK": [1931, 1932, 2113], "HSE06": [1874, 1876, 2043]}}, {"nucleus": "¹⁷O of atom 94", "neighbours_(and_how_many_O_each_metal_has)": "Ga at 1.89 Å (5 O), In at 2.07 Å (5 O), In at 2.19 Å (5 O)", "from_the_defect_Å": 2.36, "in_the_perfect_film": "Ga at 1.86 Å (5 O), In at 2.09 Å (5 O), In at 2.10 Å (5 O)", "moved_from_there_Å": 0.31, "spin_in_s,_p_and_d": {"r²SCAN": "0.009 0.055 0.000", "LAK": "0.009 0.060 0.000", "HSE06": "0.010 0.054 0.000"}, "isotropic_coupling_MHz": {"r²SCAN": -85, "LAK": -87, "HSE06": -89}, "principal_values_MHz": {"r²SCAN": [-73, -75, -108], "LAK": [-75, -76, -110], "HSE06": [-76, -78, -113]}}, {"nucleus": "¹⁷O of atom 112", "neighbours_(and_how_many_O_each_metal_has)": "Ga at 1.86 Å (3 O), Ga at 1.88 Å (4 O), In at 2.25 Å (6 O)", "from_the_defect_Å": 2.88, "in_the_perfect_film": "Ga at 1.86 Å (4 O), Ga at 1.87 Å (4 O), In at 2.26 Å (6 O)", "moved_from_there_Å": 0.07, "spin_in_s,_p_and_d": {"r²SCAN": "0.007 0.048 0.000", "LAK": "0.007 0.051 0.000", "HSE06": "0.007 0.046 0.000"}, "isotropic_coupling_MHz": {"r²SCAN": -60.1, "LAK": -61.0, "HSE06": -61.0}, "principal_values_MHz": {"r²SCAN": [-50.3, -50.6, -79.3], "LAK": [-51.1, -51.5, -80.3], "HSE06": [-51.3, -51.7, -80.1]}}, {"nucleus": "¹¹⁵In of atom 18", "neighbours": "O at 2.06, 2.07, 2.09, 2.33 and 2.40 Å; nearest metal Ga at 3.06 Å", "from_the_defect_Å": 2.02, "in_the_perfect_film": "O at 2.06, 2.08, 2.09, 2.12 and 2.32 Å; nearest metal Ga at 3.07 Å", "moved_from_there_Å": 0.11, "spin_in_s,_p_and_d": {"r²SCAN": "0.026 0.015 0.006", "LAK": "0.024 0.015 0.005", "HSE06": "0.031 0.017 0.006"}, "isotropic_coupling_MHz": {"r²SCAN": 834, "LAK": 712, "HSE06": 869}, "principal_values_MHz": {"r²SCAN": [811, 814, 879], "LAK": [685, 689, 761], "HSE06": [841, 845, 920]}}, {"nucleus": "¹¹⁵In of atom 13", "neighbours": "O at 2.04, 2.13, 2.14, 2.23 and 2.23 Å; nearest metal Ga at 2.95 Å", "from_the_defect_Å": 4.39, "in_the_perfect_film": "O at 2.05, 2.10, 2.11, 2.16 and 2.28 Å; nearest metal Ga at 2.97 Å", "moved_from_there_Å": 0.07, "spin_in_s,_p_and_d": {"r²SCAN": "0.006 0.002 0.000", "LAK": "0.005 0.002 0.000", "HSE06": "0.005 0.002 0.000"}, "isotropic_coupling_MHz": {"r²SCAN": 172, "LAK": 143, "HSE06": 148}, "principal_values_MHz": {"r²SCAN": [171, 171, 176], "LAK": [141, 141, 147], "HSE06": [146, 146, 152]}}, {"nucleus": "¹¹⁵In of atom 22", "neighbours": "O at 2.09, 2.10, 2.16, 2.16 and 2.19 Å; nearest metal Ga at 3.33 Å", "from_the_defect_Å": 4.75, "in_the_perfect_film": "O at 2.08, 2.10, 2.15, 2.15 and 2.19 Å; nearest metal Ga at 3.39 Å", "moved_from_there_Å": 0.05, "spin_in_s,_p_and_d": {"r²SCAN": "0.003 0.001 0.000", "LAK": "0.002 0.001 0.000", "HSE06": "0.002 0.001 0.000"}, "isotropic_coupling_MHz": {"r²SCAN": 80.0, "LAK": 59.9, "HSE06": 65.5}, "principal_values_MHz": {"r²SCAN": [78.6, 79.0, 82.5], "LAK": [58.6, 58.9, 62.4], "HSE06": [64.1, 64.4, 68.1]}}], "ESR_pattern's_standard_deviation_mT": {"whole": {"r²SCAN": 117.0, "LAK": 109.7, "HSE06": 119.7}, "without_the_nucleus_that_adds_most": {"r²SCAN": 79.7, "LAK": 75.5, "HSE06": 79.7}}, "run_times": ["r²SCAN single point with spin, and hyperfine couplings, in VASP (179 atoms): 2,760 s on 16 vCPUs (AMD EPYC).", "LAK single point with spin, and hyperfine couplings, in VASP (179 atoms): 1,982 s on 16 vCPUs (AMD EPYC).", "HSE06 single point with spin, and hyperfine couplings, in VASP (179 atoms): 3,885 s on 32 vCPUs (Intel Xeon)."]}